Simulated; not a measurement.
{"formula": "BaRh2F12", "space_group": "P-1", "property": "altermagnetism and spin splitting", "method": {"name": "r²SCAN+rVV10", "program": "dft", "known_error": "Its classing of a given order agreed with a second analysis for all 137 antiferromagnets in our tests, so it is as sure as the calculated order and structure."}, "notes": ["These values belong to the calculated collinear order, which may well not be the real one, and another order would have others.", "The remaining notes are on the crystal's structure and ground state.", "Without a U, the gap in r²SCAN+rVV10 of a compound with moments on an open d shell can be several times too narrow.", "r²SCAN+rVV10 can choose the wrong magnetic order, or give one to a crystal that really has none."], "caution": "The crystal's structure or ground state is in some doubt; see the notes after the results.", "values": {"is_altermagnet": false, "largest_spin_moment_within_a_sphere_μB": 0.94}, "structure": {"cell": {"a": 4.837, "b": 4.894, "c": 8.733, "alpha": 92.15, "beta": 101.95, "gamma": 97.28}, "sites": [["Ba", "1a", 0, 0, 0], ["Rh", "2i", 0.3125, 0.3946, 0.7238], ["F", "2i", 0.0444, 0.8254, 0.3061], ["F", "2i", 0.1541, 0.6783, 0.6216], ["F", "2i", 0.2242, 0.5344, 0.9108], ["F", "2i", 0.3326, 0.3762, 0.225], ["F", "2i", 0.3949, 0.2375, 0.5521], ["F", "2i", 0.4629, 0.1116, 0.8507]], "relaxed_in": "r²SCAN+rVV10", "starting_structure": "a calculated one from the Open Quantum Materials Database"}, "ground_state": {"method": "r²SCAN+rVV10", "program": "dft", "energy_above_hull_meV_per_atom": 0, "magnetic_order": "antiferromagnetic", "kind_of_order_is_decided_in_this_method": false}, "notes_on_the_results": {"notes": ["In the calculated order, spins are parallel out to 4.73 Å, and opposed in all of the Rh–Rh pairs at 4.81 Å and in none at 4.84 Å. The real crystal's pattern can be another.", "It isn't an altermagnet, since a translation takes one spin's atoms to the other's, which makes the two spins' bands the same at every k-point. None of the orders that were searched is one.", "The remaining notes are on the crystal's structure and ground state.", "The crystal's relaxation began in space group P1 with 15 atoms in the primitive cell, and ended within 0.03 Å of the higher symmetry of space group P-1.", "The magnetic order is undecided, since the lowest states are too close to rank with confidence.", "The ground state leaves out spin–orbit coupling, which is strong on Rh, and can change or remove the moments, and with them the order and any gap."]}}